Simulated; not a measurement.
{"formula": "BaPd2GaSn", "space_group": "P4/nmm", "property": "Bader charges", "method": {"name": "r²SCAN, with Bader's analysis of the density", "program": "our DFT code", "known_error": "In our tests on over 100 crystals, our DFT code's and VASP's mean charges of an element differed by 0.01 e in the median, and by about 0.3 e at most, in perchlorates, where our DFT code's match a calculation with all the electrons."}, "notes": ["Sites are numbered by element in the order of the structure's list, and are given only where an element's atoms differ by 0.05 e or more.", "A Bader charge is not an oxidation state: in a salt it's usually smaller, and in an alloy it also counts how the atoms share the space.", "Our own script averages the atoms' charges, and gives any maximum of the density on a bond between two like atoms of a non-metal or metalloid to those atoms.", "Electrons between the atoms, as in an electride, count as an atom's unless the density has a maximum there.", "The values leave out spin–orbit coupling."], "structure": {"origin_choice": 2, "cell": {"a": 4.641, "c": 10.549}, "sites": [["Ba", "2c", 0.25, 0.25, 0.235], ["Pd", "2a", 0.75, 0.25, 0], ["Pd", "2c", 0.25, 0.25, 0.6421], ["Ga", "2c", 0.25, 0.25, 0.8905], ["Sn", "2b", 0.75, 0.25, 0.5]], "relaxed_in": "r²SCAN", "starting_structure": "a calculated one from the Open Quantum Materials Database"}, "values": {"mean_charges_e": {"Ba": 1.28, "Pd": -0.81, "Ga": 0.2, "Sn": 0.15}, "charges_of_unlike_sites_e": {"Pd1": -0.71, "Pd2": -0.92}, "mean_basin_volumes_Å3": {"Ba": 25.3, "Pd": 23.5, "Ga": 17.6, "Sn": 23.8}}, "ground_state": {"method": "r²SCAN", "program": "our DFT code", "energy_above_hull_meV_per_atom": 46, "magnetic_order": "none"}, "run_times": {"this_property": ["Our DFT code, r²SCAN single point with Bader charges (10 atoms, 384 k-points): 30 s on 4 vCPUs (AMD EPYC)."]}}